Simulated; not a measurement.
{"formula": "BaTa4O6", "space_group": "P4/mmm", "property": "surface energy and work function", "of": {"face": "(1 0 1)", "terminations": ["O (out of TaO2), with TaO (out of TaO2) at 0.92 Å and BaTa at 1.86 Å beneath it as cut", "O (out of TaO2), with TaO (out of TaO2) at 0.96 Å and TaO2 at 1.90 Å beneath it as cut"]}, "method": {"name": "r²SCAN on a slab", "program": "dft", "known_error": "In our r²SCAN tests, work functions were 0.2 eV too low on average and up to 0.7 (37 faces of 16 crystals), and five elements' mean surface energies within 21% of measurement; compounds' are untested."}, "notes": ["Those differ slightly, which adds to the error of any difference between the runs, and can by itself fail a check.", "The surface stress is rough: in our test on one face of a metal, it went from 0.8 to 1.9 N/m with the mesh and the thickness.", "The cut isn't flat, but goes round some atoms.", "The cut breaks 15.6 Ba–O (2.87 to 2.96 Å), 10.4 Ta–O (2.09 Å) and 10.4 Ta–Ta (2.90 to 2.96 Å) bonds per nm², for the two new faces together.", "The slab's two sides differ, so its energy and stress are their means, and any pair of numbers is in the order of the terminations.", "The slab is bare and stoichiometric. A learned potential (PET-OMat) chose its cut and starting positions, from which r²SCAN relaxed it, with its middle held. A reconstruction may have been missed, and no other thickness was tried.", "The values leave out spin–orbit coupling."], "structure": {"cell": {"a": 4.182, "c": 8.185}, "sites": [["Ba", "1a", 0, 0, 0], ["Ta", "2e", 0, 0.5, 0.5], ["Ta", "2h", 0.5, 0.5, 0.2553], ["O", "1b", 0, 0, 0.5], ["O", "1c", 0.5, 0.5, 0], ["O", "4i", 0, 0.5, 0.2411]], "relaxed_in": "r²SCAN", "starting_structure": "a calculated one from the Alexandria database", "slab": {"atoms": 33, "thickness_A": 11.2, "surface_cell": {"a": 4.18, "b": 9.19, "gamma": 90.0}}}, "values": {"mean_surface_energy_J_per_m2": 1.88, "work_function_eV": [3.3, 3.92], "mean_tensile_surface_stress_averaged_over_directions_N_per_m": 1.8, "outer_atoms_move_out_from_slab_middle_A": [{"O": -0.34}, {"O": -0.12}]}, "ground_state": {"method": "r²SCAN", "program": "dft", "energy_above_hull_meV_per_atom": 18, "magnetic_order": "none"}, "notes_on_the_results": {"notes": ["Another cut of this face gives 1.94 J/m², as the mean of its two sides."]}, "run_times": {"this_property": ["The learned potential PET-OMat, first guess at the structure, which DFT may not use (11 atoms): 9 s on 4 vCPUs (Intel Xeon).", "The learned potential PET-OMat, screening and relaxations of candidate slabs, 3 runs (at most 112 atoms): from 21 s (1 face) to 3.0 min (12 faces) on 16 vCPUs, summing to 4.7 min.", "r²SCAN relaxation in a fixed cell (22 atoms, 81 k-points, cell with vacuum, 5 steps): 5.8 min on 4 vCPUs (Intel Xeon 6975P-C).", "r²SCAN single point (22 atoms, 169 k-points, cell with vacuum): 41 s on 16 vCPUs (Intel Xeon).", "r²SCAN single point, 2 runs (11 atoms): 14 s (1,352 k-points) and 42 s (1,456 k-points) on 4 vCPUs.", "r²SCAN relaxation in a fixed cell, 3 runs (33 atoms, cell with vacuum): from 74 s (45 k-points, 7 steps) to 97 s (36 k-points, 9 steps) on 16 vCPUs (Intel Xeon), summing to 4.2 min.", "r²SCAN single point, 4 runs: from 29 s (11 atoms, 1,404 k-points) to 1.7 min (33 atoms, 78 k-points, cell with vacuum) on 16 vCPUs (Intel Xeon), summing to 3.8 min.", "Together these used 4.0 vCPU-hours.", "These runs were for 4 cuts of its faces together."]}}